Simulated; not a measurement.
{"material": "CoZn₁₃ on SiGe(001)", "family": "metallic compounds on silicon and germanium", "design": {"semiconductor": "SiGe", "face": "(001)", "contact": "CoZn13"}, "name": "CoZn₁₃ on SiGe(001)", "semiconductor": "SiGe", "semiconductor_face": "(001)", "contact": "CoZn13", "contact_structure": "relaxed from COD 2310277", "contact_space_group": "C2/m", "spin": "none, so any magnetic order is left out", "terminating_element": null, "segregated_element": null, "method": "Periodic cells of alternating semiconductor and contact, each with two interfaces and its own orientation of the contact, which takes the strain. The learned potential PET-MAD chose each cell's endings and arrangement. Our DFT code then relaxed all but the semiconductor's middle in r²SCAN (PAW, 480 eV). A barrier joins r²SCAN's Fermi level to the bulk's HSE06 band edges through the electrostatic potential in that middle, with spin–orbit coupling in the valence edge. It and the interface energy are means of the cell's two interfaces. The interface energy is against the bulk semiconductor and the strained contact, whose strain energy is the learned potential's, at the chemical potentials given, which are in the middle of any range that is left free, and against the pure element for any added atoms. That with no reservoir has each cell at the potentials that favour it least, of those that the two crystals allow. A relaxation has settled once its forces are under 0.12 eV/Å and the next step promises under 0.03 eV, or once they are under 0.35 eV/Å and two steps have gained under 0.03 eV.", "check_against_measurements": {"summary": "This method failed its comparison with measurements on such contacts. Against published barriers of 12 compound contacts on Si and Ge, half of them sputtered nitrides and most with one reading, it was 0.30 eV off (root mean square). The difference between two contacts was 0.36 eV off, which is worse than the 0.26 eV of predicting none, and had the right sign in only 7 of 18 pairs that differ by 0.2 eV or more. Three of the nitrides, including the worst miss, had an amorphous layer at the interface, which the calculation lacks, but it fails without them too. SiGe and interface energies are unchecked. So these values are this method's, and aren't known to be a real contact's.", "properties": {}}, "notes": ["with one cell, the barrier is that of the arrangement found, and another search could give a different one", "every interface is clean and at 0 K; the search lets the outer 3 to 4 Å of each crystal mix, which for a reactive metal can take up most or all of the contact, as that may be only 11 Å thick", "the search is short and can miss the lowest arrangement, and the barriers have no image lowering or band bending", "the k-mesh is shifted to leave out the zone's centre, so states at a band's very edge aren't sampled; a negative barrier means that the Fermi level lies in the band, and its size is rough", "VASP supplied the band edges' small steps from the k-mesh to the true extrema, and the spin–orbit shift", "SiGe is an ordered crystal, which stands for the alloy with equal parts"], "electron_barrier_eV": 0.72, "hole_barrier_eV": 0.31, "hse06_band_gap_eV": 1.03, "interface_energy_J_per_m2": 0.88, "interface_energy_with_no_reservoir_J_per_m2": 1.0, "values_are": "means over the cells", "cells_without_a_result": 0, "barrier_standard_error_eV": 0.14, "barrier_standard_error_is": "from the 0.14 eV by which such a contact's cells usually scatter", "chemical_potentials_against_the_elements_eV": {"Si": 0.01, "Ge": 0.01, "Co": -0.44, "Zn": -0.02}, "cells": [{"contact_face": "(201)", "contact_strains_percent": [5.4, -1.2], "area_angstrom2": 61.5, "formula": "Co6Ge36Si32Zn53", "electron_barrier_eV": 0.72, "hole_barrier_eV": 0.31, "interface_energy_J_per_m2": 0.88, "k_mesh": [4, 4, 1], "largest_force_eV_per_angstrom": 0.046, "relaxation_settled": true, "thickest_mixed_layer_angstrom": 0.3, "contact_atoms": 59, "contact_atoms_over_3.6_angstrom_from_the_semiconductors": 37, "structure_from_the_learned_potential": {"lattice_angstrom": [[-7.841, 0.0, 0.0], [-3.921, -7.841, 0.0], [1.755, -2.205, 37.011]], "species": ["Zn", "Zn", "Zn", "Zn", "Zn", "Zn", "Zn", "Zn", "Zn", "Zn", "Zn", "Co", "Ge", "Co", "Ge", "Zn", "Zn", "Ge", "Ge", "Zn", "Si", "Si", "Si", "Si", "Ge", "Ge", "Ge", "Ge", "Si", "Si", "Si", "Si", "Ge", "Ge", "Ge", "Ge", "Si", "Si", "Si", "Si", "Ge", "Ge", "Ge", "Ge", "Si", "Si", "Si", "Si", "Ge", "Ge", "Ge", "Ge", "Si", "Si", "Si", "Si", "Ge", "Ge", "Ge", "Ge", "Si", "Si", "Si", "Si", "Ge", "Ge", "Ge", "Ge", "Si", "Si", "Si", "Si", "Ge", "Ge", "Ge", "Ge", "Si", "Si", "Si", "Si", "Ge", "Ge", "Ge", "Ge", "Zn", "Co", "Zn", "Zn", "Zn", "Zn", "Zn", "Zn", "Zn", "Zn", "Zn", "Zn", "Zn", "Zn", "Co", "Zn", "Zn", "Zn", "Zn", "Zn", "Zn", "Zn", "Zn", "Zn", "Zn", "Zn", "Zn", "Zn", "Co", "Zn", "Zn", "Zn", "Zn", "Zn", "Zn", "Zn", "Zn", "Zn", "Zn", "Zn", "Zn", "Zn", "Co"], "cartesian_positions_angstrom": [[-7.862, -0.502, -14.574], [-3.864, -0.499, -14.575], [-5.861, -1.912, -14.144], [-4.208, -5.93, -13.398], [-9.797, -4.434, -13.406], [-9.785, -7.315, -13.372], [-7.589, -5.94, -13.321], [-1.961, -0.215, -12.913], [-8.12, -2.296, -12.731], [-3.593, -2.291, -12.714], [-5.901, -4.048, -12.933], [-5.819, -6.123, -11.431], [-7.85, -7.183, -11.008], [-9.763, -5.935, -11.332], [-3.812, -7.337, -11.185], [-4.144, -4.421, -11.161], [-9.723, -3.584, -10.862], [-7.803, -1.869, -10.272], [-3.913, -1.785, -10.282], [-7.484, -4.513, -10.961], [-5.204, -5.915, -9.196], [-10.467, -5.888, -9.143], [-5.855, -1.994, -8.908], [-1.953, -1.898, -8.858], [-5.84, -4.039, -7.672], [-9.841, -7.77, -7.654], [-9.854, -3.989, -7.637], [-5.823, -7.707, -7.611], [-3.902, -7.847, -6.208], [-7.844, -7.799, -6.287], [-7.84, -3.959, -6.294], [-3.935, -3.917, -6.217], [-3.921, -5.881, -4.852], [-7.841, -5.881, -4.852], [-7.841, -1.96, -4.852], [-3.921, -1.96, -4.852], [-5.881, -1.96, -3.465], [-1.96, -1.96, -3.465], [-5.881, -5.881, -3.465], [-9.802, -5.881, -3.465], [-9.802, -7.841, -2.079], [-5.881, -7.841, -2.079], [-5.881, -3.921, -2.079], [-1.96, -3.921, -2.079], [-3.921, -3.921, -0.693], [-7.841, -3.921, -0.693], [0.0, 0.0, -0.693], [-3.921, 0.0, -0.693], [-3.921, -1.96, 0.693], [-7.841, -1.96, 0.693], [-3.921, -5.881, 0.693], [-7.841, -5.881, 0.693], [-9.802, -5.881, 2.079], [-5.881, -5.881, 2.079], [-5.881, -1.96, 2.079], [-1.96, -1.96, 2.079], [-1.96, -3.921, 3.465], [-5.881, -3.921, 3.465], [-9.802, -7.841, 3.465], [-5.881, -7.841, 3.465], [-7.841, -7.841, 4.852], [-3.921, -7.841, 4.852], [-3.921, -3.921, 4.852], [-7.841, -3.921, 4.852], [-7.854, -5.889, 6.244], [-3.913, -5.886, 6.25], [-3.933, -1.952, 6.242], [-7.832, -1.961, 6.243], [-1.964, -1.904, 7.613], [-5.889, -5.941, 7.621], [-5.882, -1.998, 7.656], [-9.8, -5.856, 7.665], [-5.928, -0.018, 9.022], [-1.927, -3.82, 9.004], [-5.834, -4.02, 9.009], [-1.96, -0.009, 9.096], [-7.789, -3.864, 10.388], [-3.857, -4.02, 10.422], [-3.988, -0.061, 10.45], [-3.915, -7.812, 10.545], [-8.318, -5.845, 11.643], [-4.416, -2.119, 11.787], [-7.066, -2.014, 11.868], [-3.049, -5.821, 11.887], [-2.32, -1.161, 12.723], [-4.156, -7.82, 12.786], [-6.146, -6.288, 12.921], [-2.601, -3.654, 13.83], [-5.583, -3.643, 13.841], [-7.996, -4.688, 13.908], [-8.089, -2.19, 14.168], [-3.968, -5.793, 14.249], [-6.44, -0.189, 14.653], [-4.129, -1.671, 14.811], [-8.014, -7.017, 15.01], [-1.569, -0.083, 14.925], [-6.218, -5.374, 15.764], [-9.71, -5.321, 15.809], [-4.084, -3.979, 15.962], [-6.264, -2.642, 16.115], [-1.966, -2.59, 16.132], [-7.998, -0.994, 16.995], [-9.508, -7.77, 17.103], [-6.542, -7.758, 17.164], [-4.054, -6.321, 17.009], [-4.107, -2.116, 17.569], [-8.028, -5.798, 18.048], [-2.677, -4.327, 18.03], [-5.523, -4.355, 18.015], [-8.028, -3.29, 18.123], [-1.928, -1.607, 19.033], [-6.261, -1.626, 19.014], [-4.105, -0.263, 19.183], [-10.212, -6.719, 19.326], [-5.841, -6.698, 19.364], [-4.097, -5.062, 20.234], [-9.49, -4.084, 20.293], [-6.559, -4.092, 20.288], [-4.099, -2.541, 20.304], [-8.035, -6.209, 20.77], [-8.019, -2.078, 20.93], [-2.677, -0.507, 21.283], [-5.522, -0.514, 21.267], [-4.101, -7.443, 21.279], [-5.957, -5.854, 22.195], [-10.111, -5.834, 22.193], [-8.03, -4.305, 22.391]]}, "structure_relaxed_in_r2scan": {"lattice_angstrom": [[-7.841, 0.0, 0.0], [-3.921, -7.841, 0.0], [1.744, -2.184, 37.007]], "species": ["Zn", "Zn", "Zn", "Zn", "Zn", "Zn", "Zn", "Zn", "Zn", "Zn", "Zn", "Co", "Ge", "Co", "Ge", "Zn", "Zn", "Ge", "Ge", "Zn", "Si", "Si", "Si", "Si", "Ge", "Ge", "Ge", "Ge", "Si", "Si", "Si", "Si", "Ge", "Ge", "Ge", "Ge", "Si", "Si", "Si", "Si", "Ge", "Ge", "Ge", "Ge", "Si", "Si", "Si", "Si", "Ge", "Ge", "Ge", "Ge", "Si", "Si", "Si", "Si", "Ge", "Ge", "Ge", "Ge", "Si", "Si", "Si", "Si", "Ge", "Ge", "Ge", "Ge", "Si", "Si", "Si", "Si", "Ge", "Ge", "Ge", "Ge", "Si", "Si", "Si", "Si", "Ge", "Ge", "Ge", "Ge", "Zn", "Co", "Zn", "Zn", "Zn", "Zn", "Zn", "Zn", "Zn", "Zn", "Zn", "Zn", "Zn", "Zn", "Co", "Zn", "Zn", "Zn", "Zn", "Zn", "Zn", "Zn", "Zn", "Zn", "Zn", "Zn", "Zn", "Zn", "Co", "Zn", "Zn", "Zn", "Zn", "Zn", "Zn", "Zn", "Zn", "Zn", "Zn", "Zn", "Zn", "Zn", "Co"], "cartesian_positions_angstrom": [[-7.878, -0.496, -14.555], [-3.846, -0.502, -14.568], [-5.87, -1.889, -14.136], [-4.223, -5.944, -13.41], [-9.797, -4.438, -13.396], [-9.794, -7.286, -13.348], [-7.601, -5.966, -13.264], [-1.975, -0.222, -12.873], [-8.104, -2.313, -12.749], [-3.614, -2.29, -12.723], [-5.9, -4.072, -12.962], [-5.813, -6.118, -11.424], [-7.83, -7.11, -10.877], [-9.743, -5.898, -11.3], [-3.789, -7.292, -11.177], [-4.096, -4.474, -11.231], [-9.719, -3.547, -10.877], [-7.79, -1.837, -10.305], [-3.919, -1.735, -10.317], [-7.494, -4.513, -10.984], [-5.22, -5.919, -9.191], [-10.456, -5.877, -9.12], [-5.846, -2.002, -8.912], [-1.952, -1.897, -8.869], [-5.839, -4.041, -7.67], [-9.843, -7.774, -7.656], [-9.857, -3.981, -7.632], [-5.829, -7.706, -7.614], [-3.906, -7.849, -6.207], [-7.847, -7.804, -6.278], [-7.838, -3.961, -6.287], [-3.937, -3.917, -6.212], [-3.921, -5.881, -4.852], [-7.841, -5.881, -4.852], [-7.841, -1.96, -4.852], [-3.921, -1.96, -4.852], [-5.881, -1.96, -3.465], [-1.96, -1.96, -3.465], [-5.881, -5.881, -3.465], [-9.802, -5.881, -3.465], [-9.802, -7.841, -2.079], [-5.881, -7.841, -2.079], [-5.881, -3.921, -2.079], [-1.96, -3.921, -2.079], [-3.921, -3.921, -0.693], [-7.841, -3.921, -0.693], [0.0, 0.0, -0.693], [-3.921, 0.0, -0.693], [-3.921, -1.96, 0.693], [-7.841, -1.96, 0.693], [-3.921, -5.881, 0.693], [-7.841, -5.881, 0.693], [-9.802, -5.881, 2.079], [-5.881, -5.881, 2.079], [-5.881, -1.96, 2.079], [-1.96, -1.96, 2.079], [-1.96, -3.921, 3.465], [-5.881, -3.921, 3.465], [-9.802, -7.841, 3.465], [-5.881, -7.841, 3.465], [-7.841, -7.841, 4.852], [-3.921, -7.841, 4.852], [-3.921, -3.921, 4.852], [-7.841, -3.921, 4.852], [-7.855, -5.885, 6.243], [-3.907, -5.882, 6.253], [-3.93, -1.954, 6.239], [-7.829, -1.964, 6.246], [-1.962, -1.911, 7.607], [-5.889, -5.932, 7.611], [-5.872, -1.996, 7.657], [-9.79, -5.856, 7.674], [-5.937, -0.018, 9.028], [-1.92, -3.816, 9.014], [-5.822, -4.016, 9.009], [-1.966, -0.006, 9.075], [-7.772, -3.872, 10.388], [-3.852, -4.008, 10.427], [-3.988, -0.052, 10.427], [-3.938, -7.782, 10.525], [-8.338, -5.842, 11.638], [-4.455, -2.108, 11.786], [-7.067, -1.986, 11.852], [-3.044, -5.825, 11.876], [-2.324, -1.154, 12.72], [-4.146, -7.827, 12.771], [-6.134, -6.284, 12.91], [-2.58, -3.673, 13.835], [-5.578, -3.728, 13.82], [-7.992, -4.718, 13.901], [-8.063, -2.199, 14.161], [-3.96, -5.819, 14.247], [-6.444, -0.191, 14.649], [-4.144, -1.697, 14.753], [-8.014, -7.041, 15.025], [-1.576, -0.09, 14.909], [-6.202, -5.389, 15.751], [-9.722, -5.347, 15.795], [-4.075, -3.977, 15.952], [-6.252, -2.633, 16.063], [-1.987, -2.576, 16.139], [-7.994, -0.991, 16.953], [-9.518, -7.748, 17.126], [-6.566, -7.733, 17.169], [-4.043, -6.338, 17.006], [-4.124, -2.117, 17.568], [-8.042, -5.766, 18.071], [-2.66, -4.32, 18.014], [-5.538, -4.354, 17.994], [-8.021, -3.262, 18.136], [-1.953, -1.604, 19.015], [-6.251, -1.624, 19.016], [-4.112, -0.26, 19.193], [-10.214, -6.706, 19.35], [-5.836, -6.702, 19.369], [-4.11, -5.051, 20.224], [-9.482, -4.077, 20.291], [-6.559, -4.077, 20.301], [-4.084, -2.546, 20.325], [-8.04, -6.196, 20.783], [-8.024, -2.058, 20.904], [-2.678, -0.489, 21.288], [-5.518, -0.508, 21.265], [-4.103, -7.432, 21.294], [-5.959, -5.849, 22.188], [-10.134, -5.808, 22.184], [-8.039, -4.308, 22.42]]}}], "notes_on_the_results": {"notes": ["the search could add or remove atoms at the chemical potentials given, as if from a reservoir, and the interface energy includes what that gained; had the two crystals been their only source, with pure elements left over, the same cells would give 1.00 J/m², or less if those elements reacted in turn"]}, "run_times": ["structure search with the learned potential PET-MAD (127 atoms): 444 s on 16 vCPUs (Intel Xeon).", "r²SCAN relaxation in our DFT code (127 atoms): 82 s on 16 vCPUs (AMD EPYC).", "r²SCAN single point in our DFT code (127 atoms): 535 s on 16 vCPUs (AMD EPYC)."]}